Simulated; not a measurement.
{"formula": "Co3OF5", "space_group": "P-1", "property": "effective masses", "method": {"name": "r²SCAN+U without spin–orbit coupling or phonons, as the bare bands' conductivity masses, averaged over each edge's carriers at 300 K", "program": "The DFT code and BoltzTraP2 26.3.1"}, "notes": ["A carrier's mass is the harmonic mean over directions.", "The distance to the next band is the least at one k-point, among the states within 0.1 eV of the edge.", "A density-of-states mass is that of one band with both spins which would hold as many carriers.", "The moments are held in their order, which a real crystal may have lost at 300 K. Another order, even of nearly the same energy, can halve or double a heavy mass.", "Values are capped at 50 mₑ. A heavier mass is only rough, and the interpolation's noise can make it far too light.", "These masses can depend strongly on the U, and with the same U two codes differed by a quarter in one of our tests. Real carriers in such a crystal may hop as small polarons, which are left out.", "Coordinates of k are in the reciprocal axes of the conventional cell.", "The remaining notes are on the crystal's structure and ground state.", "In our tests on five chlorides and bromides, the gap in r²SCAN with a U was up to 1.5 eV too narrow. We have tested no fluoride, whose gap may be several eV too narrow.", "r²SCAN+U can choose the wrong magnetic order, or give one to a crystal that really has none."], "caution": "Some of these results are doubtful; see the notes after them.", "values": {"electron_mass_mₑ": 11, "electron_masses_by_direction_mₑ": {"at 6° from the normal to the ab plane": 5.0, "at 7° from a": 14, "at 3° from b": "over 50"}, "electron_density_of_states_mass_mₑ": 8.2, "effective_density_of_conduction_states_at_300_K_per_cm3": 5.9e+20, "conduction_bottom_at": "zone-boundary point k = (0.5, 0.5, 0.5)", "distance_to_the_next_conduction_band_of_its_spin_eV": 0.08, "distance_to_the_conduction_bottom_of_the_other_spin_eV": 2.18, "hole_mass_mₑ": 15, "hole_masses_by_direction_mₑ": {"at 3° from the normal to the bc plane": 6.2, "at 7° from [01−1]": 37, "at 12° from [011]": "over 50"}, "hole_density_of_states_mass_mₑ": 8.9, "effective_density_of_valence_states_at_300_K_per_cm3": 6.6e+20, "valence_top_at": "zone-boundary point k = (0, 0, 0.5)", "distance_to_the_next_valence_band_of_its_spin_eV": 0.08, "distance_to_the_valence_top_of_the_other_spin_eV": 0.11}, "structure": {"cell": {"a": 4.669, "b": 5.596, "c": 7.786, "alpha": 87.65, "beta": 88.68, "gamma": 88.23}, "sites": [["Co", "1a", 0, 0, 0], ["Co", "1e", 0.5, 0.5, 0], ["Co", "2i", 0.0124, 0.3242, 0.6639], ["Co", "2i", 0.4706, 0.8538, 0.6782], ["O", "2i", 0.2045, 0.0337, 0.7697], ["F", "2i", 0.1958, 0.6992, 0.103], ["F", "2i", 0.2098, 0.3617, 0.4268], ["F", "2i", 0.3016, 0.2036, 0.1066], ["F", "2i", 0.3077, 0.5388, 0.7621], ["F", "2i", 0.307, 0.8685, 0.4364]], "relaxed_in": "r²SCAN+U (U = 2.3 eV on Co)", "starting_structure": "a calculated one from the Materials Project"}, "ground_state": {"method": "r²SCAN+U", "program": "dft", "energy_above_hull_meV_per_atom": 49, "magnetic_order": "ferrimagnetic"}, "notes_on_the_results": {"notes": ["Electrons, whose edge lies at the zone-boundary point k = (0.5, 0.5, 0.5): 5.05 mₑ at 6° from the normal to the ab plane, 14.5 at 7° from a and 54 at 3° from b, with a harmonic mean of 10.5. Their density-of-states mass, that of one band with both spins which would hold as many carriers as all their valleys do, is 8.16 mₑ. At the edge's own wavevector, the next band of its spin lies 0.30 eV higher. Among the states within 0.1 eV of the edge, that vertical distance falls to about 0.08 eV. The other spin's edge lies about 2.18 eV higher.", "Holes, whose edge lies at the zone-boundary point k = (0, 0, 0.5): 6.22 mₑ at 3° from the normal to the bc plane, 37.4 at 7° from [01−1] and 160 at 12° from [011], with a harmonic mean of 15.5. Their density-of-states mass, that of one band with both spins which would hold as many carriers as all their valleys do, is 8.87 mₑ. At the edge's own wavevector, the next band of its spin lies 0.22 eV lower. Among the states within 0.1 eV of the edge, that vertical distance falls to about 0.08 eV. The other spin's edge lies about 0.11 eV lower.", "The gap of these bands, 1.35 eV, is well under HSE06's, 2.49, but HSE06 can overstate the gaps of such compounds, so either may be the nearer.", "The remaining notes are on the crystal's structure and ground state.", "Another structure of this formula, one from the Materials Project in space group Pmn2_1, lies 6 meV per atom below the crystal."], "on_the_method": {"known_error": "We have no test on magnets or on bands as narrow as its electrons' and holes', whose masses depend strongly on the functional and the U, and whose real carriers often hop as small polarons."}}, "run_times": {"this_property": ["r²SCAN+U single point with band energies, 4 runs (18 atoms, 192 k-points, spin-polarised): from 31 s (bands at 136 k-points) to 62 s (bands at 320 k-points) on 16 vCPUs (AMD EPYC), summing to 3.2 min.", "BoltzTraP2, band interpolation and Boltzmann transport (18 atoms, 13 bands, 400 irreducible k-points): 9 s on 4 vCPUs (AMD EPYC).", "Together these used 52 vCPU-minutes."]}}